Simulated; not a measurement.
{"material": "amorphous In₂O₃", "defect": "Ge in place of In", "method": "These results are calculated by density functional theory, in the hybrid HSE06 unless a key names another functional. The film is modelled by 6 periodic cells, with no surface, which were chosen from 8 for a low energy and a wide gap. First the learned potential PET-MAD-S 1.6 quenched them from the melt at about 60 K/ps, with springs to keep hot anions from pairing. r²SCAN then aged each by keeping whichever of over 100 local disturbances lowered it, and r²SCAN+rVV10 relaxed it to zero stress. Plain r²SCAN then relaxed its atoms once more. Each site is a random In atom of a cell. The film only relaxes about the defect, and isn't melted or annealed with it, so an impurity that was there during growth may be bonded otherwise. Our plane-wave PAW DFT code relaxed each charge at fixed volume and spin, first in r²SCAN (500 eV) from distorted starts and from the neighbouring charges' structures, and then in HSE06 (450 eV) from the best of those, at the k-point (¼, ¼, ¼), with Γ too for the band edges. Spin–orbit coupling and zero-point motion are left out. Charged cells have Kumagai and Oba's correction, and vertical levels that of Gake et al., both in our own code, with the film's dielectric constants from perturbation theory in r²SCAN, at Γ in one to three of its cells.", "known_error": "In our tests, mostly on vacancies, H and main-group guests in oxides and nitrides, a site's thermodynamic level in HSE06 moved by 0.05 eV in VASP at the same structures (root mean square), by 0.2 in a cell four times as large, and by 0.2 with 60% more starts, which moved a mean of six sites by 0.1. Most hardly moved, and a few by 1 eV or more. Those starts moved HSE06's vertical levels by 0.4 eV, and formation energies in both HSE06 and r²SCAN by 0.2, apart from two sites in Si₃N₄. Where we compared them, HSE06's gaps of such cells lay from about 1.5 eV under measured ones (SiO₂ and AlN) to about 1 over (Nb₂O₅), so whether a level near an edge is in a real film's gap isn't settled.", "check_against_measurements": "In HSE06, eleven vertical levels in amorphous oxides were 0.9 eV from measured absorption, photoemission and detrapping energies (root mean square), which misses our bar of 0.6, though an absorption also has the attraction that these leave out. The error in a change was 1.2 eV, against 2.1 for predicting none. HSE06's thermodynamic levels in two silicate glasses failed against redox potentials in melts: under 80% of pairs were in order, and changes were worse than predicting none. A melt compensates each charge and these cells don't, and the errors follow the defect's charge, by about 1 eV for each unit.", "definitions": "A level is the Fermi level at which two relaxed charges are equal in energy, whatever barrier lies between them. A vertical level keeps the atoms of its first charge, and has no attraction between electron and hole. Each method's edges are its own highest filled and lowest empty levels of the same cell with nothing added. They can be tail states, and they and the film's own traps can lie on the miscoordinated atoms that a fast quench leaves. U is the level at which a charge gains an electron less that at which it loses one. It is given only at sites where every carrier is on or beside the defect, and the spin on the Ge changes in both steps with no bond between anions made or broken, so its mean needn't be the difference of the mean levels. A carrier counts as spread if under about half of it lies in a sphere of 15 atoms' volume. So small a cell can't hold a shallow, hydrogen-like state. A state with no unpaired electron is spin-restricted. Each method has its own state of each charge, which is the lowest that it found, except that one with a spread carrier has to be 0.7 eV lower to count, and one with a carrier trapped elsewhere 0.5 eV. Charges that weren't tried can be lower, as the film itself can trap further carriers. A bond is any contact within 0.45 Å of the covalent radii's sum that no third atom bridges at over 80°. Formation energies have the Fermi level at the method's own valence edge, and exchange atoms with Ge and tetragonal In. They leave out what the glass itself gained, where undoing the defect shows a gain. If the Ge held all the change, its formal valence would be the charge plus 3. An atom's spin or share is that in its Voronoi cell.", "charges_tried": ["+1", "0", "−1"], "site": "6 of 6", "place_angstrom": [3.01, 10.61, 6.04], "bonds_of_the_In_that_was_there_in_r2scan": "O at 2.12, O at 2.21, O at 2.23, O at 2.24, O at 2.27 Å", "the_host_cells_atoms_by_number_of_bonds_in_r2scan": {"In": {"4": 2, "5": 14, "6": 26}, "O": {"3": 18, "4": 45}}, "structure_before_relaxing_made_from_the_r2scan_host": {"lattice_angstrom": [[11.259, -0.035, -0.654], [-0.027, 11.028, 0.091], [-0.638, 0.089, 11.024]], "positions_angstrom": {"In1": [0.72, 10.88, 9.2], "In2": [7.15, 8.45, 10.65], "In3": [4.49, 6.58, 10.65], "In4": [0.12, 1.04, 3.7], "In5": [6.17, 4.48, 4.5], "In6": [6.63, -0.08, 4.91], "In7": [7.61, 6.42, 7.94], "In8": [10.41, 7.83, 2.29], "In9": [1.18, 4.99, 9.66], "In10": [8.27, 10.17, 2.39], "In11": [10.81, 8.02, 9.07], "In12": [3.63, 9.6, 10.62], "In13": [7.71, 7.74, 4.87], "In14": [8.23, 2.53, 2.06], "In15": [1.79, 7.67, 4.61], "In16": [1.99, 6.27, 1.59], "In17": [2.97, 4.67, 5.1], "In18": [6.49, 0.82, 10.46], "In19": [0.87, 2.53, 6.79], "In20": [9.32, 2.75, 8.66], "In21": [5.06, 8.12, 2.64], "In22": [4.71, 7.29, 5.83], "In23": [-0.7, 5.95, 6.53], "In24": [1.87, 10.05, 2.02], "In25": [1.62, 2.41, 0.79], "In26": [4.08, 4.63, 8.11], "In27": [4.63, 3.55, 1.15], "In28": [5.5, 9.62, 8.06], "In29": [9.04, 2.07, 5.19], "In30": [2.17, 7.76, 7.84], "In31": [10.31, 10.77, -0.1], "In32": [6.56, 4.09, 10.12], "In33": [7.63, 5.96, 1.83], "In34": [10.71, 9.65, 5.24], "In35": [3.25, 1.99, 3.69], "In36": [8.71, 10.1, 7.73], "In37": [10.16, 5.12, -0.29], "In38": [6.27, 1.98, 7.12], "In39": [0.11, 4.35, 3.65], "In40": [3.28, 1.84, 8.97], "In41": [5.28, 0.47, 1.94], "O42": [10.8, 5.76, 1.65], "O43": [1.98, 3.65, 8.28], "O44": [2.46, 2.71, 5.44], "O45": [6.4, 7.57, 1.16], "O46": [0.03, 9.66, 11.04], "O47": [4.36, 3.42, 9.99], "O48": [8.71, 8.06, 8.79], "O49": [2.01, 0.73, 7.52], "O50": [0.33, 6.61, 8.25], "O51": [1.97, 5.71, 3.6], "O52": [1.72, 1.25, 10.27], "O53": [8.78, 3.69, 0.42], "O54": [10.75, 9.52, 7.48], "O55": [9.86, 0.67, 8.89], "O56": [3.73, 7.26, 1.06], "O57": [8.85, 0.79, 0.81], "O58": [7.88, 0.71, 6.55], "O59": [6.47, 7.98, 6.83], "O60": [3.58, 1.78, 1.6], "O61": [7.17, 2.28, 9.05], "O62": [5.83, 5.66, 8.89], "O63": [2.01, 9.12, 9.42], "O64": [6.0, 6.63, 4.13], "O65": [10.35, 10.03, 3.13], "O66": [0.6, 0.63, 1.64], "O67": [1.29, 2.82, 2.88], "O68": [7.2, 10.22, 9.25], "O69": [0.07, 6.41, 10.91], "O70": [4.99, 0.82, 3.92], "O71": [8.54, 7.45, 2.99], "O72": [7.96, 0.91, 3.56], "O73": [4.39, 3.87, 3.46], "O74": [1.46, 9.16, 6.14], "O75": [-1.11, 3.02, 7.43], "O76": [10.92, 0.86, 5.14], "O77": [4.58, 0.19, 9.49], "O78": [11.7, 4.45, 5.03], "O79": [3.84, 8.84, 7.1], "O80": [8.66, 9.43, 5.66], "O81": [3.89, 9.91, 1.58], "O82": [-0.4, 3.61, 10.58], "O83": [6.63, 9.36, 3.66], "O84": [3.76, 8.4, 4.26], "O85": [5.19, 0.07, 6.49], "O86": [10.0, 2.68, 3.29], "O87": [10.95, 7.44, 4.43], "O88": [6.58, 10.27, 0.96], "O89": [7.65, 4.31, 3.07], "O90": [8.5, 6.41, -0.04], "O91": [9.36, 9.09, 0.81], "O92": [2.63, 6.5, 6.2], "O93": [7.21, 3.11, 5.65], "O94": [1.22, 8.18, 2.58], "O95": [2.67, 4.4, 0.62], "O96": [8.54, 6.17, 6.06], "O97": [4.43, 2.69, 7.41], "O98": [2.13, 0.1, 3.97], "O99": [5.13, 8.39, 9.74], "O100": [6.36, 2.08, 1.05], "O101": [3.0, 6.17, 9.16], "O102": [8.54, 4.75, 8.85], "O103": [4.83, 5.14, 6.11], "O104": [6.05, 4.98, 0.72], "Ge105": [3.01, 10.61, 6.04]}}, "gap_in_hse06_ev": 1.91, "gap_in_r2scan_ev": 0.88, "levels": [{"charges": "+1/0", "above_valence_edge_in_hse06_ev": 3.2, "below_conduction_edge_in_hse06_ev": -1.29, "above_valence_edge_in_r2scan_ev": 2.23, "notes_on_hse06": ["Here it lies above the conduction edge, so charge 0 is at best metastable."]}, {"charges": "0/−1", "above_valence_edge_in_hse06_ev": 2.03, "below_conduction_edge_in_hse06_ev": -0.12, "above_valence_edge_in_r2scan_ev": 1.28, "notes_on_hse06": ["Here it lies above the conduction edge, so charge −1 is at best metastable."]}, {"charges": "+1/−1", "above_valence_edge_in_hse06_ev": 2.62, "below_conduction_edge_in_hse06_ev": -0.7, "above_valence_edge_in_r2scan_ev": 1.76, "notes_on_hse06": ["Here it lies above the conduction edge, so charge −1 is at best metastable."]}], "vertical_levels": [{"from_charge": "0", "to_charge": "+1", "above_valence_edge_in_hse06_ev": 0.7, "below_conduction_edge_in_hse06_ev": 1.21}, {"from_charge": "−1", "to_charge": "0", "above_valence_edge_in_hse06_ev": 0.94, "below_conduction_edge_in_hse06_ev": 0.97}], "u_by_charge_in_hse06_ev": {"0": -1.17}, "states_in_hse06": [{"charge": "+1", "unpaired_electrons": 0, "lowest_of_the_charges_tried_at_fermi_levels": "throughout the gap", "formation_energy_in_r2scan_ev": -0.73, "correction_included_in_hse06_ev": 0.08, "bonds_of_the_added_Ge": "O at 1.75, O at 1.76, O at 1.78, O at 1.79 Å", "unpaired_electrons_tried_in_either_method": [0], "starts": {"HSE06": 1, "r²SCAN": 7}, "largest_force_ev_per_angstrom": 0.028, "relaxed_positions_of_atoms_that_moved_over_0.15_angstrom": {"In11": [10.55, 7.89, 8.95], "In12": [3.86, 9.7, 10.61], "In19": [0.91, 2.69, 6.71], "In20": [9.45, 2.78, 8.5], "In22": [4.67, 7.33, 5.66], "In23": [-0.75, 5.77, 6.56], "In24": [1.81, 9.79, 1.51], "In29": [9.13, 2.27, 5.18], "In34": [10.55, 9.58, 5.3], "In35": [3.3, 1.98, 3.84], "In36": [8.64, 10.43, 7.72], "In38": [6.54, 2.09, 7.24], "O42": [10.93, 5.71, 1.6], "O44": [2.6, 2.84, 5.54], "O46": [-0.07, 9.51, 10.87], "O48": [8.5, 7.99, 8.76], "O52": [1.89, 1.09, 10.3], "O53": [8.73, 3.79, 0.54], "O54": [10.6, 9.57, 7.49], "O55": [10.19, 0.82, 9.06], "O58": [8.63, 1.41, 7.02], "O59": [6.25, 7.95, 6.8], "O61": [7.22, 2.32, 9.22], "O63": [2.27, 9.24, 9.29], "O66": [0.66, 0.44, 1.67], "O67": [1.3, 2.66, 2.92], "O68": [7.67, 10.35, 9.61], "O71": [8.55, 7.32, 3.05], "O74": [1.36, 9.22, 6.27], "O75": [-0.96, 3.58, 7.31], "O76": [10.97, 1.03, 5.2], "O77": [4.75, 0.18, 9.34], "O78": [11.9, 4.6, 4.9], "O79": [3.89, 9.71, 6.56], "O80": [8.48, 9.58, 5.7], "O84": [3.7, 8.27, 4.08], "O85": [6.51, 0.0, 6.88], "O90": [8.63, 6.45, 0.06], "O92": [2.7, 6.75, 6.23], "O97": [4.6, 2.59, 7.45], "O98": [2.16, 0.22, 4.51], "O99": [5.23, 8.42, 9.62], "Ge105": [2.45, 10.63, 6.21]}}, {"charge": "0", "unpaired_electrons": 1, "carriers": "on or beside the defect", "formation_energy_in_r2scan_ev": 1.49, "bonds_of_the_added_Ge": "O at 1.79, O at 1.85, O at 1.88 Å", "atoms_with_most_spin": [{"atom": "Ge105", "spin": 0.46}, {"atom": "O98", "spin": 0.12, "from_the_added_atom_angstrom": 2.5, "bonds": "In at 2.17, In at 2.18, In at 2.18 Å"}, {"atom": "O49", "spin": 0.11, "from_the_added_atom_angstrom": 1.9, "bonds": "Ge at 1.85, In at 2.28, In at 2.29, In at 2.43 Å"}], "other_minima": [{"uncorrected_energy_over_this_in_hse06_ev": -0.65, "unpaired_electrons": 1, "carriers": "some spread over the cell"}], "unpaired_electrons_tried_in_either_method": [1], "starts": {"HSE06": 2, "r²SCAN": 15}, "largest_force_ev_per_angstrom": 0.013, "relaxed_positions_of_atoms_that_moved_over_0.15_angstrom": {"In20": [9.36, 2.71, 8.5], "In29": [9.09, 2.26, 5.2], "In34": [10.6, 9.75, 5.28], "In36": [8.7, 10.33, 7.78], "In38": [6.44, 2.05, 7.2], "O53": [8.74, 3.81, 0.55], "O55": [9.98, 0.72, 9.03], "O58": [8.45, 1.25, 6.95], "O59": [6.33, 7.91, 6.86], "O71": [8.6, 7.25, 3.09], "O74": [1.41, 9.31, 6.13], "O75": [-0.99, 3.41, 7.35], "O78": [11.83, 4.59, 4.92], "O79": [3.73, 9.19, 7.07], "O80": [8.49, 9.62, 5.73], "O85": [6.0, 0.07, 6.71], "O92": [2.66, 6.66, 6.19], "Ge105": [2.68, 10.55, 6.32]}}, {"charge": "−1", "unpaired_electrons": 0, "carriers": "on or beside the defect", "formation_energy_in_r2scan_ev": 2.78, "correction_included_in_hse06_ev": 0.15, "bonds_of_the_added_Ge": "O at 1.85, O at 2.03, O at 2.04 Å", "other_minima": [{"uncorrected_energy_over_this_in_hse06_ev": 0.95, "unpaired_electrons": 2, "carriers": "some away from the defect"}], "unpaired_electrons_tried_in_either_method": [0, 2], "starts": {"HSE06": 2, "r²SCAN": 18}, "largest_force_ev_per_angstrom": 0.053, "relaxed_positions_of_atoms_that_moved_over_0.15_angstrom": {"In15": [1.83, 7.83, 4.56], "In20": [9.38, 2.72, 8.47], "In24": [1.79, 10.14, 1.92], "In29": [9.11, 2.27, 5.18], "In35": [3.23, 1.84, 3.81], "In36": [8.69, 10.33, 7.73], "In38": [6.45, 2.03, 7.2], "O51": [2.0, 5.85, 3.52], "O53": [8.74, 3.79, 0.54], "O55": [9.99, 0.73, 8.99], "O58": [8.48, 1.28, 6.94], "O66": [0.46, 0.71, 1.53], "O68": [7.32, 10.22, 9.38], "O71": [8.64, 7.2, 3.11], "O74": [1.49, 9.35, 6.16], "O75": [-0.95, 3.38, 7.33], "O78": [11.83, 4.59, 4.89], "O79": [3.8, 9.02, 7.13], "O80": [8.54, 9.6, 5.7], "O85": [6.14, 0.0, 6.74], "O87": [11.02, 7.58, 4.5], "O92": [2.64, 6.65, 6.14], "O96": [8.64, 6.27, 6.12], "O97": [4.54, 2.56, 7.48], "O98": [1.96, 0.11, 3.7], "Ge105": [2.84, 10.61, 6.3]}}]}